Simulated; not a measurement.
{"formula": "C14H16N10O8S2", "space_group": "P-1", "property": "spin–orbit splittings at the band edges", "method": {"name": "r²SCAN with spin–orbit coupling", "program": "dft", "known_error": "In our tests on 11 semiconductors with no atom heavier than tellurium, r²SCAN's split-off energies were typically 5% under the measured ones (in Carrier and Wei, arXiv:cond-mat/0403409), while its gaps are usually too narrow, and its spin splittings have had only one test against measurement (Sakano et al., arXiv:1205.3005)."}, "notes": ["The bands, and so the gap, were made self-consistent with spin–orbit coupling, with no atom moved.", "The crystal has an inversion, which with time reversal keeps every level twofold, so no band's spins are split.", "Coordinates of k are in the reciprocal axes of the conventional cell.", "The remaining notes are on the crystal's structure and ground state.", "In a crystal of molecules, the gap in r²SCAN+rVV10 was typically 35 to 45% narrower than by G₀W₀ in our tests."], "values": {"r²SCAN_gap_without_the_coupling_eV": 2.16, "r²SCAN_gap_with_the_coupling_eV": 2.16, "valence_top_at": "zone-boundary point k = (0.5, 0.5, 0)", "conduction_bottom_at": "zone-boundary point k = (0, 0.5, 0)", "valence_spin_splitting_meV": 0, "valence_spin_splitting_coefficient_α_eV_Å": 0, "conduction_spin_splitting_meV": 0, "conduction_spin_splitting_coefficient_α_eV_Å": 0}, "structure": {"cell": {"a": 6.478, "b": 8.41, "c": 10.313, "alpha": 68.14, "beta": 87.49, "gamma": 83.88}, "sites": [["C", "2i", 0.0045, 0.0261, 0.2189], ["C", "2i", 0.0242, 0.9064, 0.3587], ["C", "2i", 0.1512, 0.9364, 0.8866], ["C", "2i", 0.208, 0.4925, 0.8775], ["C", "2i", 0.214, 0.927, 0.405], ["C", "2i", 0.4124, 0.9618, 0.9889], ["C", "2i", 0.4531, 0.4963, 0.6577], ["H", "2i", 0.0846, 0.5342, 0.8], ["H", "2i", 0.1718, 0.5429, 0.9599], ["H", "2i", 0.2353, 0.3527, 0.9231], ["H", "2i", 0.2873, 0.8664, 0.5064], ["H", "2i", 0.3068, 0.5388, 0.601], ["H", "2i", 0.4291, 0.1109, 0.2947], ["H", "2i", 0.4172, 0.4491, 0.4087], ["H", "2i", 0.4802, 0.3566, 0.7032], ["O", "2i", 0.0536, 0.3151, 0.4437], ["O", "2i", 0.3005, 0.0432, 0.8711], ["O", "2i", 0.3036, 0.1731, 0.5869], ["O", "2i", 0.3839, 0.7713, 0.7227], ["N", "2i", 0.1197, 0.2013, 0.553], ["N", "2i", 0.1722, 0.1124, 0.1842], ["N", "2i", 0.168, 0.804, 0.0042], ["N", "2i", 0.2932, 0.0509, 0.298], ["N", "2i", 0.3402, 0.82, 0.0701], ["S", "2i", 0.4419, 0.5775, 0.7954]], "relaxed_in": "r²SCAN+rVV10", "starting_structure": "a measured one from the Crystallography Open Database"}, "ground_state": {"method": "r²SCAN+rVV10", "program": "dft", "energy_above_hull_meV_per_atom": 431, "magnetic_order": "none"}, "notes_on_the_results": {"notes": ["Without the coupling, the valence edge at the zone-boundary point k = (0.5, 0.5, 0) has three levels within 193 meV. With it, the second pair of levels there lies 144 meV lower than the first, and the third 193 meV lower. The closest fit to one threefold level has a split-off energy of 5.5 meV. That doesn't count as a value, since unrelated levels can fit so small an energy by chance.", "Without the coupling, the conduction edge isn't a threefold level that lies clear of the other bands, so it gets no split-off energy."]}, "run_times": {"this_property": ["r²SCAN single point, 2 runs (50 atoms): 8 s (24 k-points) and 21 s (90 k-points) on 16 vCPUs (AMD EPYC).", "r²SCAN single point with band energies, 2 runs (50 atoms, 24 k-points): 14 s (bands at 29 k-points) and 23 s (bands at 86 k-points) on 16 vCPUs (AMD EPYC).", "r²SCAN+SOC single point with band energies (50 atoms, 24 k-points, with a search for the band edges over many further k-points): 29 s on 16 vCPUs (AMD EPYC).", "Together these used 25 vCPU-minutes."]}}